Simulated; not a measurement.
{"formula": "Ba9As4S15", "space_group": "R3m", "property": "refractive index and optical absorption", "method": {"name": "r²SCAN+rVV10 by independent particles, moved to HSE06's gap, without excitons, local fields, phonons or spin–orbit coupling", "program": "dft", "known_error": "In our tests on 54 crystals with direct gaps over 1.2 eV, it missed the refractive index measured below the gap by 3% on average, while Abbe numbers were about a quarter too high, and absorption near the edge was often only half the measured."}, "notes": ["The onsets share the error of HSE06's gap. In our tests on 150 semiconductors to which it gave 1 to 4 eV, HSE06 missed the measured gap by 0.3 eV on average, and was up to about 1 eV too narrow in ionic ones.", "Coordinates of k are in the reciprocal axes of the conventional cell.", "The remaining notes are on the crystal's structure and ground state.", "The gap in r²SCAN+rVV10 is typically 20 to 30% too narrow, by our tests."], "values": {"refractive_index_at_long_wavelengths": 2.24, "electronic_permittivity": 5.04, "refractive_index_at_589_nm": 2.37, "refractive_index_at_589_nm_by_polarisation": {"across c": 2.4, "along c": 2.32}, "birefringence_at_long_wavelengths": 0.083, "birefringence_at_589_nm": 0.077, "abbe_number": 11, "onset_of_direct_absorption_at_1_per_μm_eV": 2.93, "onset_above_band_gap_eV": 0.18, "onset_of_direct_absorption_at_10_per_μm_eV": 3.44, "direct_absorption_at_589_nm_per_μm": 0, "efficiency_of_an_ideal_solar_cell_0.5_μm_thick_by_direct_absorption_percent": 5.0}, "structure": {"cell": {"a": 18.837, "c": 8.073}, "sites": [["Ba", "9b", 0.0854, 0.9146, 0], ["Ba", "18c", 0.1063, 0.4251, 0.1574], ["As", "3a", 0, 0, 0.5994], ["As", "9b", 0.1937, 0.8063, 0.7281], ["S", "9b", 0.1468, 0.8532, 0.2972], ["S", "9b", 0.2514, 0.7486, 0.8905], ["S", "9b", 0.2711, 0.7289, 0.3926], ["S", "18c", 0.02, 0.4188, 0.5018]], "relaxed_in": "r²SCAN+rVV10", "starting_structure": "a guess, made by putting other elements into another crystal's structure, and relaxing or resizing it with learned potentials"}, "ground_state": {"method": "r²SCAN+rVV10", "program": "dft", "energy_above_hull_meV_per_atom": 7, "magnetic_order": "none"}, "notes_on_the_results": {"notes": ["Every transition is moved up by 0.64 eV, which makes the least direct gap 2.92 eV, as in HSE06. The band gap in HSE06 is 2.75 eV, and without phonons nothing is absorbed between the two.", "The transition across r²SCAN+rVV10's least direct gap, at a point near k = (0.16, 0.76, 0.14), is weak: its Kane energy 2|p|²/m is 0.03 eV, as a mean over polarisations (0.03 across c and 0.04 along c). The first transition at that point whose mean Kane energy is 1 eV or more lies 1.29 eV higher.", "The polarisations' onsets lie close together: their spread, from where one reaches 1 per μm to where all do, is 0.07 eV.", "Up to 10 eV, the mean ε₂, smoothed, has a peak of 8.5 at 7.6 eV.", "Sunlight (AM1.5G) offers 3.5 mA/cm² above the band gap of 2.75 eV, of which a film 500 nm thick on a mirror, with no reflection at its front, absorbs 2.2 by direct transitions. With only the radiative loss of a perfect absorber with that gap, a film's efficiency would be 5.0%."]}, "run_times": {"this_property": ["HSE06 single point with band energies (28 atoms, 3×3×3 k-mesh, bands at 6 k-points): 96 s on 32 vCPUs (AMD EPYC).", "r²SCAN+rVV10 single point with independent-particle optics, 2 runs (28 atoms, 28 k-points): 57 s (1 k-point for the optics, 97 empty bands) and 15 min (190 empty bands) on 16 vCPUs (AMD EPYC).", "Together these used 5.1 vCPU-hours."]}}